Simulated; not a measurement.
{"material": "amorphous SiO₂/largely crystalline HfO₂ with an oxide layer of 75% Ba and 25% W", "family": "dipole layers between amorphous silica and largely crystalline hafnia", "design": {"dopant": "W", "codopant": "Ba", "share": 75}, "added_cations_1e14_per_cm2": {"Ba": 5.44, "W": 1.81}, "method": "Learned potentials made this structure. NEP89 quenched the two films, and PET-MAD relaxed them, and then, with every mass set to 25 u, melted the middle of the stack at 5000 K, held it at 3200 K for 4.5 ps, cooled it to 1400 K in 9 ps and then to 100 K, and relaxed it. r²SCAN at 500 eV (PAW, Γ point, dipole correction) then relaxed it for up to 12 steps, towards 0.12 eV/Å. Atoms tagged 0 stayed where the potentials put them, and those tagged 2 moved as one body. The undoped stacks' and crystalline oxides' values were calculated beforehand in the DFT code, with the same PAW files. A threshold shift is the vacuum step of a blank, which is the same stack with a layer of HfO₂, less this stack's.", "check_against_measurements": "This method missed its check: for six elements, differences between mean shifts were 0.32 V off, where 0.25 was allowed and predicting no change gives 0.44. That supports a large change's direction, and not its size. The other quantities are unchecked. No measured shift was compared for Ba. No measured shift was compared for W.", "limits": "There is no silicon channel, gate metal or fixed charge, and the layer was put at the interface by hand. The potentials have no explicit long-range electrostatics. PET-MAD's energies favour large dipoles more than r²SCAN's do, so it probably exaggerates differences between layers. The slab's free faces can set its gap. The melt's height is fixed by an assumed volume for each oxide, which the added thickness mostly repeats.", "note": "This is one small glass. Its step scatters from glass to glass by 0.6 to 1.2 V, depending on the layer, so only the mean of many is a prediction. A state's shares are as the DFT code divides it among the atoms, and another division would give other shares.", "zero_of_the_shifts": "The blank only adds HfO₂ to HfO₂, which should shift nothing, yet its vacuum step lies 0.26 ± 0.05 V from that of the stack with no layer, for an unknown cause. So the zero of these shifts is unsure by about that much, and those from the blank were mostly more negative than the measured ones.", "threshold_shift_of_all_cells_V": {"mean": -1.109, "standard_error": 0.077, "cells": 126, "mean_from_the_stack_with_no_layer": -0.844}, "r2SCAN": {"vacuum_step_hafnia_less_silica_eV": -1.122, "slab_gap_eV": 3.295, "highest_filled_state_shares": {"Si": 0.02, "O": 0.94, "Hf": 0.01, "Ba": 0.02, "W": 0.0}, "lowest_empty_state_shares": {"Si": 0.0, "O": 0.4, "Hf": 0.03, "Ba": 0.01, "W": 0.57}, "threshold_shift_V": -0.418, "largest_force_left_eV_per_angstrom": 0.085, "dopants": {"Ba": {"effective_coordination_number": 5.6, "oxygen_bond_angstrom": 2.711, "share_of_its_oxygens_on_Si": 0.46, "share_of_its_oxygens_on_Hf": 0.38}, "W": {"effective_coordination_number": 4.0, "oxygen_bond_angstrom": 1.814, "share_of_its_oxygens_on_Si": 0.11, "share_of_its_oxygens_on_Hf": 0.44}}, "Si_O_Si_bridges": 46, "oxygens_on_one_Si": 5, "O_O_bonds": 0}, "structure_from_the_learned_potentials": {"cell_angstrom": [10.5, 10.5, 31.0], "elements": "Si O Si O O O O Si Si Si O Si Si O O O O O Si O O O Si Si O O Si O O Si Si O Si O O O O O Si O O Si O O O O O Si Si O O O O Si Si O O O O O O Si Si O O O O Si O Si O O O Hf Hf O Hf Hf O Hf Hf O O O O O O O O O Hf Hf Hf O O O O O O O Hf Hf Hf Hf O O O O Hf O O O Hf O O Hf O O O O O Hf O O O O O Hf O O O O Hf O Hf Hf Hf Hf O O O O O Hf O Ba Ba O O Ba Ba Ba W O W O O O O O O O O Ba", "tags": "11111001000011011001110101010110000100111000010100101100000111001011101122211121121121111122211112121112121211111212221211212212111211111211122111111111111111111111", "positions_angstrom": [[6.099, 6.406, 9.965], [7.614, 9.123, 11.907], [1.378, 4.097, 10.97], [1.372, 0.458, 13.154], [7.068, 0.306, 9.991], [4.228, 0.771, 6.426], [3.615, 0.023, 8.78], [0.394, 6.7, 10.49], [8.544, 1.323, 6.542], [1.654, 8.799, 7.046], [7.317, 7.693, 6.523], [6.32, 3.353, 6.578], [6.392, 4.646, 14.286], [7.213, 3.412, 10.738], [10.498, 6.438, 8.967], [1.911, 7.532, 13.108], [0.278, 5.254, 11.297], [3.289, 8.769, 6.877], [4.272, 9.977, 7.395], [6.249, 8.143, 10.025], [9.758, 9.484, 13.128], [5.934, 3.493, 15.295], [1.027, 1.058, 6.257], [5.956, 3.238, 9.616], [3.034, 5.487, 8.443], [5.019, 2.158, 10.403], [7.544, 6.204, 7.165], [9.929, 7.79, 11.164], [8.376, 9.32, 8.406], [5.033, 1.278, 11.787], [6.924, 4.477, 11.937], [3.107, 3.1, 7.552], [0.102, 6.146, 7.387], [7.594, 2.522, 5.993], [7.888, 10.376, 6.126], [7.806, 4.31, 13.358], [9.104, 5.886, 6.858], [1.35, 9.315, 8.588], [1.94, 1.339, 11.954], [9.551, 10.345, 10.543], [1.976, 7.059, 10.38], [2.081, 4.222, 8.087], [1.308, 1.248, 7.862], [0.946, 4.78, 7.08], [2.177, 1.953, 5.479], [1.247, 2.843, 12.009], [8.712, 1.345, 8.186], [6.467, 9.506, 10.776], [7.343, 9.203, 7.126], [6.665, 4.953, 6.585], [5.49, 4.469, 12.82], [1.139, 9.95, 5.999], [6.028, 1.608, 12.958], [3.164, 5.987, 10.024], [8.544, 0.18, 9.31], [5.803, 9.532, 7.518], [6.145, 2.661, 8.056], [0.892, 7.412, 6.737], [7.179, 6.339, 8.744], [1.443, 5.41, 14.746], [1.3, 3.646, 9.415], [9.232, 9.159, 11.663], [2.012, 0.276, 8.974], [4.918, 3.121, 5.741], [2.864, 4.757, 11.102], [10.025, 1.533, 5.897], [1.748, 0.734, 10.484], [0.205, 10.334, 14.132], [5.448, 4.767, 9.57], [3.613, 2.255, 6.252], [4.495, 6.743, 10.465], [3.491, 1.548, 12.348], [2.09, 9.705, 23.672], [9.096, 8.033, 24.803], [0.356, 5.597, 23.194], [0.478, 8.848, 21.456], [9.068, 2.697, 22.582], [7.359, 5.702, 19.343], [9.105, 4.607, 23.7], [0.412, 5.451, 19.3], [5.654, 7.994, 21.034], [7.346, 6.788, 24.93], [9.095, 7.108, 19.202], [3.906, 1.249, 22.429], [5.594, 1.641, 24.377], [2.185, 2.161, 16.254], [7.333, 9.012, 21.495], [0.43, 6.71, 17.581], [3.495, 4.092, 18.014], [4.025, 6.427, 21.247], [3.837, 0.306, 24.21], [7.338, 0.305, 24.221], [5.593, 8.042, 24.796], [5.631, 1.729, 20.629], [3.836, 3.806, 21.845], [7.413, 0.602, 18.485], [2.112, 1.577, 20.776], [3.848, 9.228, 25.513], [2.139, 9.648, 19.735], [9.096, 1.637, 24.393], [0.484, 0.244, 20.446], [2.085, 2.638, 18.134], [3.868, 0.473, 20.445], [3.856, 5.6, 23.193], [2.276, 6.568, 19.458], [2.095, 1.641, 24.375], [7.362, 6.399, 21.23], [2.085, 7.134, 22.996], [6.594, 9.326, 17.994], [3.902, 9.019, 21.424], [7.352, 1.217, 22.445], [8.932, 1.896, 20.538], [2.076, 2.678, 22.52], [5.606, 4.614, 23.69], [5.585, 9.789, 19.767], [0.335, 0.303, 24.22], [5.586, 7.134, 22.99], [3.846, 6.786, 24.933], [5.128, 10.118, 11.498], [0.342, 9.223, 25.521], [1.776, 4.072, 19.962], [7.398, 0.418, 20.525], [7.335, 9.226, 25.521], [3.587, 1.258, 18.596], [2.105, 4.611, 23.691], [0.346, 6.782, 24.939], [7.342, 3.722, 22.136], [7.361, 5.598, 23.192], [0.327, 3.633, 22.228], [5.678, 4.693, 19.486], [8.335, 2.677, 16.962], [5.595, 9.706, 23.661], [3.598, 4.942, 19.836], [9.166, 9.821, 20.075], [9.339, 2.605, 18.589], [9.161, 7.996, 21.071], [5.619, 2.679, 22.526], [2.092, 8.037, 24.801], [8.978, 4.444, 19.505], [0.218, 6.256, 21.199], [0.231, 1.078, 22.36], [9.099, 7.13, 22.995], [9.09, 9.701, 23.675], [2.233, 7.914, 20.998], [6.247, 7.474, 19.051], [5.717, 2.659, 17.801], [2.73, 9.879, 16.969], [9.872, 1.007, 14.799], [5.469, 9.882, 16.586], [3.41, 3.427, 14.437], [4.838, 7.466, 13.139], [7.284, 0.909, 14.953], [1.434, 7.222, 14.742], [2.944, 7.543, 15.59], [9.245, 7.113, 16.997], [0.33, 3.842, 17.835], [6.945, 6.002, 11.351], [8.349, 8.69, 17.029], [8.078, 5.789, 17.188], [0.886, 9.213, 15.119], [6.206, 6.159, 14.704], [9.872, 7.022, 15.295], [0.422, 1.287, 18.641], [10.034, 3.578, 15.209]]}, "structure_after_r2SCAN": {"cell_angstrom": [10.5, 10.5, 31.0], "elements": "Si O Si O O O O Si Si Si O Si Si O O O O O Si O O O Si Si O O Si O O Si Si O Si O O O O O Si O O Si O O O O O Si Si O O O O Si Si O O O O O O Si Si O O O O Si O Si O O O Hf Hf O Hf Hf O Hf Hf O O O O O O O O O Hf Hf Hf O O O O O O O Hf Hf Hf Hf O O O O Hf O O O Hf O O Hf O O O O O Hf O O O O O Hf O O O O Hf O Hf Hf Hf Hf O O O O O Hf O Ba Ba O O Ba Ba Ba W O W O O O O O O O O Ba", "tags": "11111001000011011001110101010110000100111000010100101100000111001011101122211121121121111122211112121112121211111212221211212212111211111211122111111111111111111111", "positions_angstrom": [[6.109, 6.447, 9.959], [7.642, 9.138, 11.898], [1.395, 4.108, 10.966], [1.502, 0.396, 13.082], [7.077, 0.326, 9.986], [4.228, 0.771, 6.426], [3.615, 0.023, 8.78], [0.409, 6.718, 10.489], [8.544, 1.323, 6.542], [1.654, 8.799, 7.046], [7.317, 7.693, 6.523], [6.32, 3.353, 6.578], [6.572, 4.737, 14.161], [7.29, 3.445, 10.643], [10.498, 6.438, 8.967], [2.057, 7.722, 13.076], [0.299, 5.269, 11.306], [3.289, 8.769, 6.877], [4.272, 9.977, 7.395], [6.245, 8.181, 10.006], [9.764, 9.608, 13.138], [6.18, 3.533, 15.124], [1.027, 1.058, 6.257], [5.981, 3.268, 9.592], [3.034, 5.487, 8.443], [5.047, 2.182, 10.356], [7.544, 6.204, 7.165], [9.978, 7.824, 11.195], [8.376, 9.32, 8.406], [5.076, 1.31, 11.734], [7.043, 4.538, 11.823], [3.107, 3.1, 7.552], [0.102, 6.146, 7.387], [7.594, 2.522, 5.993], [7.888, 10.376, 6.126], [7.97, 4.405, 13.214], [9.104, 5.886, 6.858], [1.35, 9.315, 8.588], [2.001, 1.366, 11.931], [9.564, 10.363, 10.533], [1.99, 7.058, 10.374], [2.081, 4.222, 8.087], [1.308, 1.248, 7.862], [0.946, 4.78, 7.08], [2.177, 1.953, 5.479], [1.275, 2.861, 12.021], [8.712, 1.345, 8.186], [6.489, 9.529, 10.773], [7.343, 9.203, 7.126], [6.665, 4.953, 6.585], [5.637, 4.537, 12.725], [1.139, 9.95, 5.999], [6.11, 1.674, 12.848], [3.185, 5.994, 10.022], [8.544, 0.18, 9.31], [5.803, 9.532, 7.518], [6.145, 2.661, 8.056], [0.892, 7.412, 6.737], [7.179, 6.339, 8.744], [1.789, 5.585, 14.703], [1.304, 3.651, 9.418], [9.266, 9.196, 11.678], [2.012, 0.276, 8.974], [4.918, 3.121, 5.741], [2.886, 4.757, 11.096], [10.025, 1.533, 5.897], [1.763, 0.783, 10.463], [0.312, 10.417, 14.097], [5.454, 4.789, 9.583], [3.613, 2.255, 6.252], [4.51, 6.761, 10.465], [3.55, 1.604, 12.304], [2.575, 10.164, 23.326], [9.581, 8.492, 24.456], [0.842, 6.056, 22.848], [0.944, 9.298, 21.146], [9.547, 3.155, 22.242], [7.807, 6.1, 19.057], [9.591, 5.066, 23.353], [0.908, 5.927, 18.912], [6.094, 8.435, 20.718], [7.832, 7.247, 24.584], [9.564, 7.558, 18.818], [4.356, 1.71, 22.084], [6.079, 2.1, 24.03], [2.543, 2.373, 16.086], [7.801, 9.453, 21.138], [0.832, 7.142, 17.11], [3.955, 4.446, 17.713], [4.476, 6.884, 20.903], [4.322, 0.765, 23.863], [7.823, 0.764, 23.874], [6.079, 8.501, 24.449], [6.106, 2.138, 20.299], [4.327, 4.259, 21.509], [7.794, 0.892, 18.123], [2.59, 2.08, 20.366], [4.334, 9.687, 25.166], [2.603, 10.083, 19.43], [9.582, 2.096, 24.046], [0.956, 0.681, 20.134], [2.56, 2.985, 17.93], [4.335, 0.882, 20.133], [4.342, 6.059, 22.846], [2.759, 7.046, 19.049], [2.581, 2.1, 24.028], [7.865, 6.863, 20.908], [2.57, 7.593, 22.649], [6.926, 9.651, 17.672], [4.339, 9.456, 21.148], [7.837, 1.658, 22.094], [9.368, 2.344, 20.194], [2.561, 3.146, 22.165], [6.092, 5.073, 23.343], [5.99, 10.178, 19.465], [0.821, 0.762, 23.873], [6.072, 7.592, 22.644], [4.331, 7.245, 24.587], [5.152, 10.146, 11.492], [0.827, 9.682, 25.174], [2.251, 4.576, 19.681], [7.868, 0.824, 20.167], [7.821, 9.685, 25.175], [4.084, 1.613, 18.276], [2.591, 5.07, 23.345], [0.832, 7.241, 24.593], [7.822, 4.178, 21.792], [7.847, 6.057, 22.846], [0.803, 4.094, 21.892], [6.144, 5.101, 19.233], [8.75, 3.151, 16.755], [6.081, 10.165, 23.314], [4.063, 5.41, 19.472], [9.656, 10.267, 19.751], [9.846, 3.1, 18.307], [9.635, 8.437, 20.718], [6.103, 3.129, 22.178], [2.578, 8.496, 24.455], [9.488, 4.929, 19.228], [0.731, 6.738, 20.831], [0.729, 1.549, 22.013], [9.584, 7.589, 22.648], [9.575, 10.16, 23.329], [2.684, 8.345, 20.657], [6.654, 7.848, 18.76], [6.188, 3.04, 17.619], [3.042, 10.239, 16.706], [10.105, 1.191, 14.71], [5.757, 10.138, 16.282], [3.629, 3.606, 14.259], [4.947, 7.637, 13.165], [7.534, 1.137, 14.766], [1.681, 7.39, 14.73], [3.245, 7.826, 15.448], [9.55, 7.472, 16.653], [0.836, 4.281, 17.551], [7.039, 6.07, 11.283], [8.628, 9.029, 16.59], [8.369, 6.183, 16.952], [0.965, 9.319, 15.126], [6.339, 6.22, 14.632], [10.043, 7.104, 14.95], [0.858, 1.701, 18.348], [10.29, 3.856, 14.854]]}, "run_times": ["melt and quench of 2 cells with the learned potential PET-MAD, 64 runs (164 atoms): 1,806 to 5,911 s each on 4 vCPUs (AMD EPYC, Intel Xeon).", "r²SCAN relaxation, 127 runs (164 atoms): 127 to 850 s each on 16 vCPUs (AMD EPYC, Intel Xeon).", "HSE06 single point, 4 runs (164 atoms): 457 to 719 s each on 16 vCPUs (AMD EPYC)."]}